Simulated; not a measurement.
{"formula": "TaWRh6", "space_group": "P4/mmm", "property": "orbital make-up of the electronic states", "method": {"name": "r²SCAN, with Löwdin's projections of the states", "program": "our DFT code", "known_error": "In our tests on 61 crystals, our DFT code and VASP agreed within 0.05 eV on a centre and 1 point on a share nine times in ten, but another choice of orbitals often changes a share by 10 to 60% of itself, and typically moves a centre by 0.1 eV, or by 0.3 for an early metal's d and 0.7 for a metal's p."}, "notes": ["Our DFT code projects the states on free atoms' orbitals, made orthogonal by Löwdin's method, and our own script averages over energy, so counts and shares are approximate.", "A shell's centre is the mean energy of the middle 80% of its filled states, over all its element's atoms, and its marks are the means around their 10% and 90% points. Its count includes its share of the bonds, so a formally empty shell has one too.", "Energies are from the Fermi level, and states are counted down to −12 eV, or −17 for Ta 5d and W 5d. A shell may have gaps between its marks, so its centre is a mean and needn't be a level. Weight in a distant band can pull a mark far out, and the centre too.", "Densities of states are of both spins, and are converged to about 5%, except beside narrow peaks and in dips. Those at the Fermi level are averaged over about 0.1 eV, so beside a steep edge they take in its tail.", "The rest of the states lies in shells that aren't named, such as most elements' outer s, or in no orbital, as between the atoms. Most metals' empty p shells aren't projected on, so their neighbours' counts and shares take in part of that weight.", "These states are calculated without spin–orbit coupling, which would split Ta 5d and W 5d."], "structure": {"cell": {"a": 5.443, "c": 3.848}, "sites": [["Ta", "1a", 0, 0, 0], ["W", "1c", 0.5, 0.5, 0], ["Rh", "2f", 0, 0.5, 0], ["Rh", "4k", 0.2536, 0.2536, 0.5]], "relaxed_in": "r²SCAN", "starting_structure": "a calculated one from the Alexandria database"}, "values": {"filled_shells": {"Ta 5d": {"electrons_per_atom": 3.7, "centre_eV": -3.58, "lower_mark_eV": -5.8, "upper_mark_eV": -1.2}, "W 5d": {"electrons_per_atom": 4.7, "centre_eV": -3.76, "lower_mark_eV": -5.9, "upper_mark_eV": -1.2}, "Rh 4d": {"electrons_per_atom": 8.2, "centre_eV": -3.33, "lower_mark_eV": -5.6, "upper_mark_eV": -1.1}}, "states_at_the_fermi_level_per_eV_per_atom": 0.55, "mean_states_per_eV_per_atom_in_ranges_from_the_fermi_level": {"−1.5 to 0 eV": 0.8, "−0.3 to 0 eV": 0.45, "0 to 0.3 eV": 0.69, "0 to 1.5 eV": 0.9}, "shares_at_the_fermi_level_percent": {"Rh 4d": 82, "W 5d": 7, "Ta 5d": 4, "the rest": 6}, "states_at_the_fermi_level_per_eV_per_atom_of_its_element": {"Ta 5d": 0.19, "W 5d": 0.32, "Rh 4d": 0.6}}, "ground_state": {"method": "r²SCAN", "program": "our DFT code", "energy_above_hull_meV_per_atom": 16, "magnetic_order": "none"}, "notes_on_the_results": {"notes": ["Within 1.5 eV of the Fermi level the density of states, per eV and atom and averaged over about 0.1 eV, is highest (1.38) at the lower end of that range. Within 1.5 eV of the Fermi level it is lowest (0.43) at −0.20 eV."]}, "run_times": {"this_property": ["Our DFT code, r²SCAN single point with density of states (8 atoms, 441 k-points, 2,448-point k-mesh for the density of states): 40 s on 4 vCPUs (AMD EPYC)."]}}